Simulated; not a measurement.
{"formula": "CeRhAs", "space_group": "Pnma", "property": "relaxed structure and ground state", "method": {"name": "optB88-vdW", "program": "VASP 6.6.1", "in_general": "The crystal is relaxed with density functional theory in VASP, a plane-wave PAW code, using optB88-vdW, a nonlocal van der Waals functional, with spin. DFT starts from a learned potential's guess (PET-MAD or PET-OMat) where that lies near the starting structure, and from the starting structure too where the guess goes far. A few collinear magnetic orders are tried wherever a moment survives, and the relaxation keeps the starting symmetry unless such an order lowers it. All this is at 0 K, for perfectly ordered crystals, without zero-point energy, spin–orbit coupling or a Hubbard U. VASP gives the energies, forces and stresses, and our own optimiser moves the atoms and the cell, with the stress corrected for the finite cutoff."}, "notes": ["Ce's 4f electrons are in the valence. Functionals often place such levels poorly, and we haven't tested optB88-vdW on them."], "structure": {"cell": {"a": 7.593, "b": 4.409, "c": 7.288}, "sites": [["Ce", "4c", -0.0086, 0.25, 0.2301], ["Rh", "4c", 0.2517, 0.25, 0.5668], ["As", "4c", 0.2812, 0.25, 0.9095]], "relaxed_in": "optB88-vdW", "starting_structure": "a measured one from the Crystallography Open Database", "before_relaxation": {"space_group": "Pnma", "cell": {"a": 7.535, "b": 4.308, "c": 7.365}, "sites": [["Ce", "4c", 0.0018, 0.25, 0.2278], ["Rh", "4c", 0.2212, 0.25, 0.5758], ["As", "4c", 0.2639, 0.25, 0.9125]]}}, "values": {"volume_Å3_per_atom": 20.33, "density_g_per_cm3": 8.66, "formation_energy_eV_per_atom": -1.137, "band_gap_eV": 0.0, "magnetic_order": "none"}, "measured": ["Measured at an unlisted temperature: a = 7.535 Å, b = 4.308 Å and c = 7.365 Å (Journal of Alloys and Compounds 313, 5, 2000; COD 1521878). The relaxed volume is 2.0% larger. In the measured cell, the relaxed fractional coordinates put every atom within 0.24 Å of its measured place. One As atom's nearest Ce in the measured crystal lies at 3.05 Å, and in the relaxed one those two lie 3.21 Å apart. One Rh atom's 2 nearest Ce in the measured crystal lie at a mean of 3.06 Å, and in the relaxed one the same atoms lie at a mean of 2.99 Å. Either the calculation or the measurement may be at fault, since published coordinates are often much less sure than the cell."], "notes_on_the_results": {"notes": ["Relaxed CeRhAs: space group Pnma, 12 atoms in the primitive cell, 20.33 Å³ per atom, 8.66 g/cm³", "Neighbours: Ce has 6 Rh at 2.83 to 3.23 Å, 6 As at 3.07 to 3.21 Å and 2 Ce at 3.81 Å. Rh has 3 As (2 at 2.50 and 1 at 2.51 Å) and 6 Ce at 2.83 to 3.23 Å. As has 3 Rh (2 at 2.50 and 1 at 2.51 Å) and 6 Ce at 3.07 to 3.21 Å.", "DFT ends in this structure both from the starting structure and from a learned potential's guess.", "Formation energy: −1.137 eV per atom, from fcc Ce (space group Fm-3m), fcc Rh (space group Fm-3m) and grey As (space group R-3m).", "Magnetism: no moments. No lower state came from starting with parallel spins.", "Band gap (optB88-vdW): none, or under 0.05 eV, as the valence and conduction bands touch or nearly do. They are at most 0.02 eV apart, and the search goes no further. The density of states at the Fermi level, averaged over about 0.1 eV, is 0.32 per eV per atom."]}, "run_times": {"this_calculation": ["VASP, optB88-vdW single point, 5 runs (12 atoms): from 3.0 min (90 k-points, light settings) to 13 min (90 k-points, spin-polarised, light settings) on 16 vCPUs, summing to 33 min.", "The learned potential PET-OMat, finite-difference Hessian to precondition DFT's relaxation, 2 runs (12 atoms): 15 s each on 4 vCPUs (AMD EPYC).", "VASP, optB88-vdW relaxation, 2 runs (12 atoms): 16 min (45 k-points, 8 steps) and 19 min (90 k-points, 5 steps) on 16 vCPUs (AMD EPYC).", "VASP, optB88-vdW single point with band energies (12 atoms, 180 k-points, bands at 121 k-points): 12 min on 16 vCPUs (AMD EPYC).", "Together these used 22 vCPU-hours."]}}